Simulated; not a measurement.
{"material": "amorphous SiO₂/largely crystalline HfO₂ with an oxide layer of 50% Dy and 50% P", "family": "dipole layers between amorphous silica and largely crystalline hafnia", "design": {"dopant": "Dy", "codopant": "P", "share": 50}, "added_cations_1e14_per_cm2": {"Dy": 3.63, "P": 3.63}, "method": "Learned potentials made this structure. NEP89 quenched the two films, and PET-MAD relaxed them, and then, with every mass set to 25 u, melted the middle of the stack at 5000 K, held it at 3200 K for 4.5 ps, cooled it to 1400 K in 9 ps and then to 100 K, and relaxed it. r²SCAN in our DFT code at 500 eV (PAW, Γ point, dipole correction) then relaxed it for up to 12 steps, towards 0.12 eV/Å. Atoms tagged 0 stayed where the potentials put them, and those tagged 2 moved as one body. The undoped stacks' and crystalline oxides' values were calculated beforehand in our DFT code, with the same PAW files. A threshold shift is the vacuum step of a blank, which is the same stack with a layer of HfO₂, less this stack's. The learned potential is poor for open 4f shells, so it melted Y in place of Dy, and only the DFT relaxation tells the two apart. There Dy is trivalent, with its 4f electrons held in the core, so their levels are left out of the gap. In trials with P alone, no chain of bonds joined the silica to the hafnia in 3 of 16 cells. The shift of such a cell is that of two separate faces with the oxide between them, and not of a bonded gate stack.", "check_against_measurements": "This method missed its check: for six elements, differences between mean shifts were 0.32 V off, where 0.25 was allowed and predicting no change gives 0.44. That supports a large change's direction, and not its size. The other quantities are unchecked. Measured with Dy alone, in other stacks: about −0.25 V from a 1 nm cap, of which an unknown share reached the interface (Van Elshocht et al., Journal of Vacuum Science and Technology B 27, 209, 2009). No measured shift was compared for P.", "limits": "There is no silicon channel, gate metal or fixed charge, and the layer was put at the interface by hand. The potentials have no explicit long-range electrostatics. PET-MAD's energies favour large dipoles more than r²SCAN's do, so it probably exaggerates differences between layers. The slab's free faces can set its gap. The melt's height is fixed by an assumed volume for each oxide, which the added thickness mostly repeats.", "note": "This is one small glass. Its step scatters from glass to glass by 0.6 to 1.2 V, depending on the layer, so only the mean of many is a prediction. A state's shares are as our DFT code divides it among the atoms, and another division would give other shares.", "caution": "Some of these results are doubtful; see the notes after them.", "zero_of_the_shifts": "The blank only adds HfO₂ to HfO₂, which should shift nothing, yet its vacuum step lies 0.26 ± 0.05 V from that of the stack with no layer, for an unknown cause. So the zero of these shifts is unsure by about that much, and those from the blank were mostly more negative than the measured ones. This layer's mean shift is negative from the blank and positive from the stack with no layer, so the calculation doesn't show which way it moves a threshold.", "threshold_shift_of_all_cells_V": {"mean": -0.204, "standard_error": 0.08, "cells": 128, "mean_from_the_stack_with_no_layer": 0.061}, "r2SCAN": {"vacuum_step_hafnia_less_silica_eV": -1.557, "slab_gap_eV": 4.028, "highest_filled_state_shares": {"Si": 0.05, "O": 0.95, "Hf": 0.0, "Dy": 0.01, "P": 0.0}, "lowest_empty_state_shares": {"Si": 0.0, "O": 0.39, "Hf": 0.61, "Dy": 0.0, "P": 0.0}, "threshold_shift_V": 0.049, "largest_force_left_eV_per_angstrom": 0.124, "dopants": {"Dy": {"effective_coordination_number": 4.91, "oxygen_bond_angstrom": 2.235, "share_of_its_oxygens_on_Si": 0.22, "share_of_its_oxygens_on_Hf": 0.39}, "P": {"effective_coordination_number": 3.96, "oxygen_bond_angstrom": 1.534, "share_of_its_oxygens_on_Si": 0.31, "share_of_its_oxygens_on_Hf": 0.25}}, "Si_O_Si_bridges": 44, "oxygens_on_one_Si": 8, "O_O_bonds": 0}, "structure_from_the_learned_potentials": {"cell_angstrom": [10.5, 10.5, 30.0], "elements": "Si O O O O O O Si O Si O O Si O Si Si O O O O O O O Si O Si Si Si O Si O O Si O Si O O O Si Si O O O O O O Si Si O O O O O O Si Si O O O O O Si Si O O O O Si O Si O Si O Hf Hf O Hf Hf Hf O O Hf Hf O O Hf Hf O Hf O O O O O O O Hf O Hf Hf O O O Hf O O O O O O Hf O O Hf O O O Hf O O O Hf O O O Hf O Hf O O O O O O O Hf Hf O Hf Hf O O O O Dy O O O O O Dy P Dy P O Dy O O P O O O O P O O O O", "tags": "000101010101000101100110101010011100000101101001111000110010110010111110122221212221221211212122211112212211221111111222222112211121212112212111111111111111111111111111", "positions_angstrom": [[4.192, 7.309, 6.36], [10.113, 2.678, 7.036], [5.676, 0.878, 5.238], [4.897, 5.809, 9.663], [7.445, 2.252, 6.744], [4.697, 9.617, 12.626], [2.158, 2.069, 6.515], [8.92, 9.753, 10.399], [2.629, 6.923, 6.133], [10.288, 2.033, 13.862], [1.363, 6.406, 8.461], [0.968, 7.106, 10.942], [7.486, 5.762, 8.695], [6.693, 7.176, 8.582], [5.198, 10.013, 6.058], [8.05, 1.993, 10.472], [8.448, 8.192, 6.494], [7.734, 5.206, 10.166], [2.981, 7.632, 12.475], [10.499, 6.681, 6.093], [5.989, 3.708, 5.371], [3.901, 3.185, 9.933], [9.1, 5.947, 12.223], [3.377, 1.341, 7.311], [8.746, 8.422, 11.322], [1.363, 6.176, 6.833], [1.112, 0.418, 11.411], [5.959, 2.256, 6.121], [0.008, 10.209, 10.45], [1.162, 3.162, 7.197], [6.44, 9.789, 7.079], [8.911, 3.192, 11.236], [1.218, 5.851, 9.96], [8.19, 0.517, 11.14], [8.837, 1.728, 7.341], [5.156, 6.067, 6.001], [8.263, 9.516, 8.897], [6.666, 4.734, 7.741], [5.213, 7.354, 9.199], [1.46, 7.119, 12.486], [4.788, 8.552, 5.454], [4.985, 4.418, 11.822], [4.604, 8.326, 10.376], [4.737, 2.256, 7.221], [6.5, 2.431, 10.752], [1.644, 3.34, 8.752], [6.424, 5.077, 6.147], [5.595, 2.913, 12.044], [4.107, 4.502, 16.893], [1.439, 5.68, 13.318], [0.418, 0.942, 12.842], [8.926, 6.031, 8.011], [8.643, 1.626, 8.949], [3.774, 10.405, 6.727], [4.092, 4.707, 10.504], [9.066, 4.828, 11.025], [4.245, 7.67, 7.958], [7.83, 5.786, 5.646], [1.655, 1.878, 10.939], [1.404, 4.589, 6.51], [0.24, 7.966, 13.156], [9.146, 7.571, 12.674], [8.938, 6.659, 6.501], [8.978, 0.225, 6.729], [1.539, 4.649, 15.595], [2.813, 1.052, 8.808], [10.428, 4.908, 10.163], [2.525, 2.371, 9.695], [2.558, 5.206, 10.624], [3.707, 8.882, 11.664], [8.398, 7.979, 14.011], [8.029, 9.513, 7.287], [2.398, 4.309, 18.798], [9.612, 1.443, 24.335], [4.364, 9.276, 23.234], [0.865, 7.837, 24.758], [6.113, 1.441, 24.335], [0.994, 2.832, 19.18], [9.612, 6.692, 24.334], [2.988, 6.796, 18.836], [2.614, 8.16, 22.941], [7.862, 9.279, 23.237], [2.613, 6.689, 24.331], [4.285, 4.282, 21.019], [0.859, 5.397, 24.7], [0.863, 4.026, 23.232], [9.69, 5.253, 20.467], [7.858, 5.399, 24.707], [2.473, 0.209, 20.625], [4.277, 6.82, 20.966], [7.864, 2.591, 24.761], [9.801, 9.395, 19.075], [6.113, 2.912, 22.946], [8.664, 1.83, 13.933], [7.864, 7.841, 24.762], [4.362, 7.838, 24.76], [7.861, 4.029, 23.235], [6.2, 9.804, 19.102], [7.911, 8.39, 19.105], [6.388, 0.527, 20.691], [7.923, 9.337, 21.077], [2.613, 2.909, 22.94], [4.361, 2.588, 24.76], [4.438, 8.249, 19.555], [7.858, 0.15, 24.71], [9.601, 0.19, 22.75], [5.865, 6.768, 15.945], [0.888, 9.431, 21.146], [0.865, 2.588, 24.759], [2.608, 0.185, 22.749], [2.654, 5.534, 20.582], [7.824, 4.652, 21.079], [0.905, 6.64, 20.522], [2.515, 5.718, 17.104], [0.121, 3.649, 13.704], [4.35, 9.722, 21.046], [8.135, 1.363, 20.301], [0.863, 9.276, 23.233], [9.611, 8.164, 22.946], [6.108, 0.189, 22.75], [0.859, 0.147, 24.702], [4.363, 4.027, 23.232], [2.609, 5.435, 22.748], [2.883, 1.816, 19.511], [9.956, 5.831, 14.933], [6.113, 6.69, 24.334], [6.107, 5.438, 22.748], [5.981, 5.438, 20.596], [0.656, 1.413, 20.554], [0.774, 7.108, 17.346], [4.363, 0.147, 24.705], [9.913, 3.983, 18.973], [6.114, 8.162, 22.946], [0.382, 9.887, 16.195], [9.6, 5.439, 22.749], [4.426, 2.93, 18.751], [9.615, 0.139, 20.674], [9.612, 2.914, 22.946], [2.613, 1.44, 24.332], [0.88, 8.042, 19.108], [4.362, 5.396, 24.704], [2.514, 0.636, 15.607], [5.929, 4.436, 18.844], [0.981, 4.142, 21.066], [9.646, 8.043, 15.794], [4.493, 1.95, 12.634], [1.047, 1.435, 17.595], [6.692, 3.159, 13.292], [2.385, 9.906, 11.469], [4.842, 8.444, 17.526], [6.17, 4.756, 16.721], [0.587, 4.981, 14.446], [6.173, 10.345, 16.942], [7.29, 2.35, 14.471], [6.31, 7.161, 19.533], [4.27, 0.468, 14.116], [3.394, 7.18, 15.914], [9.109, 6.832, 19.367], [4.776, 7.823, 16.099], [7.924, 8.805, 17.134], [2.555, 9.291, 19.181], [5.217, 1.759, 17.415], [6.432, 1.126, 14.836], [1.123, 0.722, 16.227], [7.457, 3.296, 15.635], [5.361, 2.026, 20.225], [5.055, 9.116, 15.3], [0.289, 1.741, 15.352]]}, "structure_after_r2SCAN": {"cell_angstrom": [10.5, 10.5, 30.0], "elements": "Si O O O O O O Si O Si O O Si O Si Si O O O O O O O Si O Si Si Si O Si O O Si O Si O O O Si Si O O O O O O Si Si O O O O O O Si Si O O O O O Si Si O O O O Si O Si O Si O Hf Hf O Hf Hf Hf O O Hf Hf O O Hf Hf O Hf O O O O O O O Hf O Hf Hf O O O Hf O O O O O O Hf O O Hf O O O Hf O O O Hf O O O Hf O Hf O O O O O O O Hf Hf O Hf Hf O O O O Dy O O O O O Dy P Dy P O Dy O O P O O O O P O O O O", "tags": "000101010101000101100110101010011100000101101001111000110010110010111110122221212221221211212122211112212211221111111222222112211121212112212111111111111111111111111111", "positions_angstrom": [[4.192, 7.309, 6.36], [10.113, 2.678, 7.036], [5.676, 0.878, 5.238], [4.911, 5.804, 9.675], [7.445, 2.252, 6.744], [4.714, 9.693, 12.6], [2.158, 2.069, 6.515], [9.011, 9.715, 10.36], [2.629, 6.923, 6.133], [10.61, 1.746, 13.71], [1.363, 6.406, 8.461], [1.072, 7.035, 10.933], [7.486, 5.762, 8.695], [6.693, 7.176, 8.582], [5.198, 10.013, 6.058], [8.085, 1.938, 10.478], [8.448, 8.192, 6.494], [7.761, 5.186, 10.153], [3.144, 7.581, 12.434], [10.499, 6.681, 6.093], [5.989, 3.708, 5.371], [3.941, 3.147, 9.926], [9.199, 5.857, 12.183], [3.377, 1.341, 7.311], [8.948, 8.38, 11.309], [1.363, 6.176, 6.833], [1.248, 0.274, 11.253], [5.959, 2.256, 6.121], [0.089, 10.174, 10.279], [1.162, 3.162, 7.197], [6.44, 9.789, 7.079], [8.953, 3.153, 11.18], [1.271, 5.786, 9.933], [8.29, 0.462, 11.134], [8.837, 1.728, 7.341], [5.156, 6.067, 6.001], [8.263, 9.516, 8.897], [6.666, 4.734, 7.741], [5.213, 7.354, 9.199], [1.674, 6.956, 12.428], [4.788, 8.552, 5.454], [5.08, 4.355, 11.819], [4.743, 8.341, 10.379], [4.737, 2.256, 7.221], [6.535, 2.342, 10.797], [1.644, 3.34, 8.752], [6.424, 5.077, 6.147], [5.705, 2.867, 12.127], [4.883, 4.003, 16.433], [1.763, 5.466, 13.164], [0.638, 0.57, 12.755], [8.926, 6.031, 8.011], [8.643, 1.626, 8.949], [3.774, 10.405, 6.727], [4.163, 4.657, 10.514], [9.107, 4.771, 10.969], [4.245, 7.67, 7.958], [7.83, 5.786, 5.646], [1.709, 1.808, 10.929], [1.404, 4.589, 6.51], [0.437, 7.699, 13.196], [9.308, 7.461, 12.623], [8.938, 6.659, 6.501], [8.978, 0.225, 6.729], [2.088, 4.161, 15.271], [2.813, 1.052, 8.808], [10.464, 4.868, 10.108], [2.545, 2.373, 9.691], [2.61, 5.137, 10.597], [3.812, 8.875, 11.632], [8.645, 7.823, 14.011], [8.029, 9.513, 7.287], [3.217, 3.546, 18.376], [10.424, 0.642, 23.92], [5.176, 8.475, 22.819], [1.677, 7.036, 24.344], [6.925, 0.64, 23.921], [1.763, 2.144, 18.912], [10.424, 5.891, 23.919], [3.739, 6.065, 18.472], [3.426, 7.359, 22.527], [8.674, 8.478, 22.822], [3.425, 5.888, 23.916], [5.09, 3.471, 20.656], [1.671, 4.596, 24.286], [1.675, 3.225, 22.818], [10.492, 4.528, 20.108], [8.67, 4.598, 24.293], [3.27, -0.549, 20.206], [5.146, 6.03, 20.515], [8.676, 1.79, 24.346], [10.556, 8.651, 18.666], [6.925, 2.111, 22.531], [9.003, 1.822, 13.614], [8.676, 7.039, 24.347], [5.174, 7.036, 24.345], [8.673, 3.228, 22.821], [6.937, 8.981, 18.683], [8.668, 7.607, 18.761], [7.138, -0.263, 20.263], [8.696, 8.555, 20.669], [3.425, 2.108, 22.526], [5.173, 1.787, 24.345], [5.22, 7.478, 19.104], [8.67, -0.651, 24.295], [10.413, -0.611, 22.336], [6.334, 6.268, 15.149], [1.686, 8.646, 20.718], [1.677, 1.787, 24.344], [3.42, -0.616, 22.334], [3.49, 4.754, 20.176], [8.62, 3.863, 20.656], [1.738, 5.85, 20.168], [3.216, 5.081, 16.718], [0.656, 3.275, 13.44], [5.151, 8.933, 20.632], [8.891, 0.578, 19.928], [1.675, 8.475, 22.818], [10.423, 7.363, 22.531], [6.92, -0.612, 22.335], [1.671, -0.654, 24.288], [5.175, 3.226, 22.818], [3.421, 4.634, 22.334], [3.615, 1.054, 19.055], [10.369, 5.294, 14.825], [6.925, 5.888, 23.92], [6.919, 4.637, 22.333], [6.77, 4.59, 20.157], [1.46, 0.647, 20.241], [1.508, 6.483, 17.007], [5.175, -0.655, 24.29], [10.724, 3.326, 18.598], [6.926, 7.361, 22.532], [0.778, 9.447, 15.805], [10.412, 4.638, 22.334], [5.132, 2.106, 18.159], [10.406, -0.604, 20.254], [10.424, 2.112, 22.531], [3.425, 0.639, 23.918], [1.646, 7.304, 18.792], [5.174, 4.594, 24.289], [2.747, 0.438, 15.292], [6.589, 3.598, 18.427], [1.803, 3.367, 20.684], [10.294, 7.514, 15.502], [4.635, 1.952, 12.829], [1.387, 0.813, 17.39], [6.906, 3.06, 13.302], [2.484, 9.75, 11.195], [5.592, 7.638, 17.064], [6.891, 4.635, 16.515], [1.046, 4.575, 14.237], [6.905, 9.52, 16.46], [7.652, 2.135, 14.303], [7.102, 6.246, 18.91], [4.689, 0.402, 14.283], [3.884, 6.645, 15.522], [9.928, 6.116, 19.064], [5.28, 7.264, 15.568], [8.604, 7.998, 16.822], [3.356, 8.55, 18.772], [5.552, 0.763, 16.8], [6.974, 0.793, 14.538], [1.39, 0.321, 15.944], [7.866, 2.942, 15.563], [6.124, 1.16, 19.574], [5.452, 8.668, 14.96], [0.426, 1.369, 15.244]]}, "notes_on_the_results": {"known_limit": "Where our DFT code holds a lanthanide's 4f shell in the core, it uses pslibrary's PAW files with an added f projector. That projector was set by agreement with VASP, so a repeat in VASP isn't wholly independent. "}, "run_times": ["melt and quench of 2 cells with the learned potential PET-MAD, 64 runs (168 atoms): 2,572 to 6,268 s each on 4 vCPUs (AMD EPYC, Intel Xeon).", "r²SCAN relaxation in our DFT code, 128 runs (168 atoms): 143 to 1,090 s each on 16 vCPUs (AMD EPYC, Intel Xeon).", "HSE06 single point in our DFT code, 4 runs (168 atoms): 658 to 1,428 s each on 16 vCPUs (AMD EPYC, Intel Xeon)."]}